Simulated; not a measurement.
{"material": "amorphous Si₆₄Zr₂₀Ge₁₆ oxide", "family": "silicate glasses and oxynitrides", "design": {"base": "Si", "second": "Zr", "second_percent": 20, "third": "Ge", "third_percent": 16, "fourth": null, "fourth_percent": 0, "nitrogen": 0}, "nominal_atomic_percent": {"Ge": 5.33, "O": 66.67, "Si": 21.33, "Zr": 6.67}, "method": "One cell of this glass, which learned potentials quenched from the melt and DFT then relaxed. One cell's values scatter about the glass's. Springs kept the hot anions from pairing. So fast a quench leaves more disorder than a real glass has, and the composition may really crystallise or unmix. VASP then calculated the cells in r²SCAN+rVV10 at one k-point, without spin. A cell counts as relaxed if no force is over 0.15 eV/Å. A learned potential proposes how the ions follow a strain or a field, and directions in which it slides are pinned. That can leave one cell's modulus a fifth too high. The moduli are Voigt's averages, an upper bound. Neighbours are counted within 1.32 times the cation's usual distance to its three nearest anions, and their means are over the cations. The mean bond length averages each kind of bond's median. The formation energy is from the elements' crystals and molecules, whose runs had their own cutoff and k-meshes, with no correction. The electrons' responses are plain r²SCAN's. The spectrum is of independent electrons on a finer mesh, with the empty bands raised by HSE06's shift. Tauc's line is fitted where α is 30,000 to 200,000 per cm, and no gap is given where it ends well below the cells' lowest transitions. The index is at 633 nm, from ε∞ in a finite field, with that spectrum's dispersion.", "check_against_measurements": {"summary": "Against measurements on dense films and bulk glasses of oxides and oxynitrides, this method's mean error, and its root-mean-square error in a change, were: density 1% low and 5% (45 cases); Young's modulus 18% low and 21% (29 cases); index 1% high and 3% (34 cases); dielectric constant κ 3% low and 37% (76 cases); Tauc gap 13% low and 23% (31 cases, and 1 with no value). Over amorphous materials of all sorts, they were 1% high and 2% for 50 bond lengths, and 1% high and 13% for 53 coordination numbers. No formation energy or thermal conductivity was compared.", "properties": {"density": {"bar": "met", "least_change_taken_as_resolved": "12%"}, "Young's modulus": {"bar": "missed, with an error in a change of 21% (23% among films), against a bar of 11% and 64% for predicting no change", "least_change_taken_as_resolved": "26%"}, "refractive index": {"bar": "missed, with an error in a change of 4.1% among films, against a bar of 3.5% and 19% for predicting no change", "least_change_taken_as_resolved": "7%"}, "dielectric constant κ": {"bar": "missed, with an error in a change of 37% (45% among films), against a bar of 15% and 90% for predicting no change", "least_change_taken_as_resolved": "45%"}, "Tauc gap": {"bar": "missed, with an error in a change of 23%, against a bar of 9% and 39% for predicting no change", "least_change_taken_as_resolved": "26%"}, "mean bond length": {"bar": "missed, with an error in a change of 2.7% among films, against a bar of 2% and 22% for predicting no change", "least_change_taken_as_resolved": "4%"}, "mean coordination number": {"bar": "missed, with an error in a change of 13% (15% among films), against a bar of 10% and 69% for predicting no change", "least_change_taken_as_resolved": "17%"}}}, "atoms_in_the_cell": {"Ge": 5, "O": 68, "Si": 22, "Zr": 7}, "density_g_per_cm3": 2.828, "youngs_modulus_gpa": 59.667, "mean_coordination": 4.206, "mean_bond_length_angstrom": 1.736, "formation_energy_ev_per_atom": -2.889, "bulk_modulus_gpa": 40.797, "shear_modulus_gpa": 23.748, "failures": [], "structure_from_the_learned_potential": {"cubic_cell_side_angstrom": 11.681, "positions_angstrom": {"Ge": [[1.855, 2.627, 3.817], [4.621, 8.976, 9.782], [1.216, 5.208, 4.933], [3.367, 11.644, 10.092], [6.794, 7.563, 4.834]], "O": [[11.068, 11.184, 5.481], [0.397, 8.533, 3.4], [10.576, 2.956, 1.013], [3.069, 1.425, 3.726], [7.11, 8.809, 7.741], [8.124, 5.955, 1.303], [9.547, 9.902, 7.223], [3.876, 4.144, 9.898], [0.344, 1.794, 4.279], [3.523, 8.146, 10.851], [2.292, 3.84, 4.987], [1.802, 7.73, 1.394], [1.03, 2.172, 8.028], [3.912, 9.009, 8.167], [8.978, 8.324, 2.046], [3.75, 10.192, 5.406], [5.679, 0.089, 4.099], [1.738, 0.47, 6.076], [1.308, 2.419, 0.146], [8.124, 0.92, 4.454], [5.554, 2.308, 8.806], [11.14, 0.574, 11.507], [6.711, 1.464, 2.192], [7.526, 6.443, 3.753], [10.989, 6.727, 8.15], [10.897, 7.155, 5.764], [1.2, 3.579, 2.458], [8.276, 5.182, 6.498], [11.325, 9.65, 10.574], [1.687, 6.224, 3.63], [1.051, 4.51, 9.243], [11.026, 2.689, 10.041], [5.473, 8.502, 4.239], [2.272, 10.736, 11.072], [2.103, 4.976, 0.297], [9.424, 0.848, 6.868], [3.022, 8.502, 3.52], [1.139, 5.789, 6.567], [5.822, 3.029, 11.303], [7.663, 10.68, 2.626], [8.053, 8.679, 5.338], [2.638, 0.089, 8.478], [9.418, 10.456, 0.605], [6.089, 6.591, 6.079], [10.209, 10.396, 3.088], [3.786, 1.562, 10.605], [1.423, 8.305, 7.317], [4.847, 10.693, 10.061], [0.313, 10.124, 1.245], [3.545, 3.059, 1.531], [10.72, 3.856, 7.665], [1.082, 11.055, 3.608], [7.172, 2.036, 6.701], [8.744, 7.894, 9.499], [4.605, 1.835, 6.413], [3.529, 7.635, 5.938], [6.172, 4.526, 2.4], [1.008, 7.309, 10.282], [7.336, 11.046, 6.414], [8.683, 4.137, 3.151], [6.944, 6.215, 8.497], [10.529, 6.007, 2.237], [5.825, 4.209, 7.05], [11.221, 4.571, 4.686], [3.156, 6.531, 8.384], [11.655, 11.46, 7.975], [10.168, 7.112, 11.666], [6.134, 8.171, 10.047]], "Si": [[1.354, 0.636, 7.715], [0.11, 3.315, 8.749], [7.252, 7.743, 8.97], [11.404, 2.182, 11.533], [4.735, 2.809, 10.109], [8.993, 9.943, 2.101], [5.755, 2.604, 7.243], [3.044, 7.83, 7.475], [8.012, 9.595, 6.681], [9.445, 6.9, 1.388], [0.319, 7.201, 6.937], [7.063, 0.367, 3.314], [10.933, 10.699, 0.081], [1.738, 7.702, 2.982], [0.625, 0.294, 4.853], [7.574, 5.246, 2.672], [10.414, 11.253, 6.957], [0.077, 10.01, 2.881], [7.997, 0.824, 6.078], [6.774, 5.505, 7.049], [2.106, 3.559, 1.0], [3.962, 8.72, 4.807]], "Zr": [[10.577, 4.121, 2.653], [2.454, 5.576, 10.027], [1.722, 8.805, 11.439], [4.073, 0.428, 5.141], [10.195, 5.294, 6.449], [5.523, 2.905, 1.513], [10.67, 7.779, 9.93]]}}, "structure_relaxed_by_dft": {"cubic_cell_side_angstrom": 11.672, "positions_angstrom": {"Ge": [[1.866, 2.619, 3.794], [4.62, 8.976, 9.776], [1.241, 5.205, 4.925], [3.367, 11.651, 10.088], [6.787, 7.561, 4.835]], "O": [[11.067, 11.17, 5.482], [0.401, 8.514, 3.381], [10.557, 2.966, 1.002], [3.085, 1.416, 3.701], [7.115, 8.779, 7.742], [8.133, 5.943, 1.3], [9.558, 9.877, 7.235], [3.869, 4.151, 9.921], [0.35, 1.787, 4.267], [3.509, 8.137, 10.828], [2.314, 3.829, 4.966], [1.811, 7.714, 1.372], [1.029, 2.186, 8.006], [3.93, 9.009, 8.152], [8.97, 8.313, 2.069], [3.706, 10.176, 5.416], [5.674, 0.073, 4.133], [1.746, 0.481, 6.065], [1.297, 2.426, 0.124], [8.122, 0.905, 4.466], [5.531, 2.309, 8.808], [11.126, 0.575, 11.496], [6.692, 1.453, 2.213], [7.499, 6.441, 3.743], [10.979, 6.714, 8.12], [10.915, 7.161, 5.731], [1.185, 3.573, 2.445], [8.258, 5.213, 6.485], [11.302, 9.646, 10.55], [1.705, 6.208, 3.609], [1.042, 4.523, 9.236], [11.006, 2.687, 10.014], [5.473, 8.523, 4.256], [2.259, 10.739, 11.048], [2.067, 4.994, 0.298], [9.418, 0.833, 6.876], [3.025, 8.494, 3.502], [1.172, 5.796, 6.557], [5.838, 3.038, 11.307], [7.651, 10.661, 2.642], [8.072, 8.65, 5.342], [2.659, 0.118, 8.466], [9.402, 10.442, 0.611], [6.065, 6.596, 6.078], [10.207, 10.393, 3.085], [3.791, 1.569, 10.632], [1.427, 8.31, 7.323], [4.847, 10.695, 10.061], [0.309, 10.111, 1.233], [3.52, 3.066, 1.526], [10.709, 3.868, 7.637], [1.092, 11.038, 3.601], [7.144, 2.003, 6.712], [8.734, 7.841, 9.5], [4.573, 1.842, 6.412], [3.514, 7.623, 5.926], [6.163, 4.515, 2.392], [1.006, 7.318, 10.255], [7.337, 11.012, 6.421], [8.681, 4.14, 3.165], [6.9, 6.195, 8.505], [10.539, 6.011, 2.246], [5.821, 4.197, 7.033], [11.238, 4.562, 4.678], [3.162, 6.533, 8.379], [11.669, 11.448, 7.968], [10.178, 7.139, 11.67], [6.133, 8.173, 10.058]], "Si": [[1.366, 0.65, 7.703], [0.105, 3.328, 8.729], [7.237, 7.716, 8.975], [11.38, 2.186, 11.509], [4.736, 2.818, 10.122], [8.982, 9.931, 2.111], [5.734, 2.596, 7.242], [3.046, 7.832, 7.466], [8.024, 9.566, 6.686], [9.45, 6.901, 1.399], [0.333, 7.198, 6.921], [7.052, 0.351, 3.335], [10.911, 10.69, 0.074], [1.745, 7.686, 2.962], [0.628, 0.288, 4.844], [7.568, 5.239, 2.67], [10.417, 11.234, 6.962], [0.082, 9.995, 2.873], [7.988, 0.804, 6.09], [6.752, 5.504, 7.044], [2.083, 3.567, 0.985], [3.95, 8.713, 4.8]], "Zr": [[10.576, 4.119, 2.655], [2.453, 5.589, 10.022], [1.715, 8.81, 11.424], [4.055, 0.419, 5.147], [10.185, 5.308, 6.425], [5.503, 2.89, 1.525], [10.664, 7.767, 9.911]]}}, "run_times": ["melt and quench on the learned potential PET-MAD-S 1.6 (with VASP's single points, to correct its pressure), 6 runs (99 to 102 atoms): 3,534 to 8,291 s each on 4 vCPUs (AMD EPYC, Intel Xeon).", "r²SCAN+rVV10 relaxation in VASP, 6 runs (99 to 102 atoms): 641 to 1,785 s each on 16 vCPUs (AMD EPYC).", "r²SCAN response to a field in VASP, 4 runs (99 to 102 atoms): 2,251 to 2,855 s each on 16 vCPUs (AMD EPYC, Intel Xeon).", "r²SCAN response to a field in VASP (again, by damped steps, as the Born charges had missed their sum rule), 2 runs (99 atoms): 3,187 to 4,908 s each on 16 vCPUs (AMD EPYC).", "r²SCAN+rVV10 force constants in VASP, 4 runs (99 to 102 atoms): 845 to 1,199 s each on 16 vCPUs (AMD EPYC, Intel Xeon).", "r²SCAN+rVV10 elastic constants in VASP, 6 runs (99 to 102 atoms): 1,444 to 4,788 s each on 16 vCPUs (AMD EPYC, Intel Xeon).", "HSE06 levels in VASP, 4 runs (99 to 102 atoms): 233 to 262 s each on 16 vCPUs (AMD EPYC).", "r²SCAN optical spectrum in VASP, 4 runs (99 to 102 atoms): 644 to 992 s each on 16 vCPUs (AMD EPYC)."]}